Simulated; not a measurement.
{"formula": "Fe7(HPO4)4(PO4)2", "space_group": "P-1", "property": "refractive index and optical absorption", "method": {"name": "r²SCAN+U by independent particles, moved to HSE06's gap, without excitons, local fields, phonons or spin–orbit coupling", "program": "dft", "known_error": "We have no test on magnets, and in our tests on 54 other crystals with direct gaps over 1.2 eV, it missed the refractive index measured below the gap by 3% on average."}, "notes": ["In a magnet one shift for all transitions is crude, and those within an ion's own shell, which colour many such crystals, are missing.", "The onsets share the error of HSE06's gap. In our tests on 44 magnetic insulators of 3d metals, HSE06 missed the measured gap, mostly an edge of absorption, by 0.7 eV on average, and was usually too wide.", "The remaining notes are on the crystal's structure and ground state.", "In our tests on oxides, the gap in r²SCAN with a U missed measured ones by 0.5 eV on average, and was about as often too wide as too narrow.", "r²SCAN+U can choose the wrong magnetic order, or give one to a crystal that really has none."], "caution": "Some of these results are doubtful; see the notes after them.", "structure": {"cell": {"a": 6.606, "b": 8.024, "c": 9.445, "alpha": 103.32, "beta": 109.65, "gamma": 101.39}, "sites": [["Fe", "1a", 0, 0, 0], ["Fe", "2i", 0.0554, 0.7097, 0.5145], ["Fe", "2i", 0.2662, 0.8079, 0.2758], ["Fe", "2i", 0.3909, 0.4569, 0.1182], ["H", "2i", 0.1833, 0.8773, 0.8095], ["H", "2i", 0.3375, 0.258, 0.5806], ["P", "2i", 0.0855, 0.5812, 0.8306], ["P", "2i", 0.2263, 0.1426, 0.7779], ["P", "2i", 0.4073, 0.2215, 0.3692], ["O", "2i", 0.0157, 0.1651, 0.6613], ["O", "2i", 0.0569, 0.545, 0.6559], ["O", "2i", 0.1022, 0.7796, 0.9025], ["O", "2i", 0.1218, 0.5427, 0.1651], ["O", "2i", 0.2155, 0.9369, 0.7298], ["O", "2i", 0.2321, 0.1862, 0.9456], ["O", "2i", 0.2727, 0.0424, 0.2322], ["O", "2i", 0.2571, 0.255, 0.4693], ["O", "2i", 0.3016, 0.5416, 0.921], ["O", "2i", 0.3818, 0.7966, 0.5097], ["O", "2i", 0.4345, 0.2429, 0.7582], ["O", "2i", 0.4529, 0.3735, 0.3068]], "relaxed_in": "r²SCAN+U (U = 2.5 eV on Fe)", "starting_structure": "a measured one from the Crystallography Open Database"}, "values": {"refractive_index_at_long_wavelengths": 1.71, "electronic_permittivity": 2.92, "refractive_index_at_589_nm": 1.73, "refractive_index_at_589_nm_by_polarisation": {"at 52° from a": 1.71, "at 42° from a": 1.71, "at 25° from c": 1.76}, "birefringence_at_long_wavelengths": 0.048, "birefringence_at_589_nm": 0.051, "abbe_number": 54, "onset_of_direct_absorption_at_1_per_μm_eV": 3.98, "onset_above_band_gap_eV": 0.39, "onset_of_direct_absorption_at_10_per_μm_eV": 6.45, "direct_absorption_at_589_nm_per_μm": 0, "efficiency_of_an_ideal_solar_cell_0.5_μm_thick_by_direct_absorption_percent": 0.1}, "ground_state": {"method": "r²SCAN+U", "program": "dft", "energy_above_hull_meV_per_atom": 3, "magnetic_order": "ferrimagnetic", "kind_of_order_is_decided_in_this_method": false}, "notes_on_the_results": {"notes": ["Every transition is moved up by 0.73 eV, which makes the least direct gap 3.60 eV, as in HSE06. That is also its band gap.", "The transition across r²SCAN+U's least direct gap, at Γ, is forbidden or nearly so: its Kane energy 2|p|²/m is under 0.01 eV. No transition at that point up to 3.0 eV higher has a mean Kane energy of 1 eV.", "Direct absorption that is under 1 per μm, but can still matter in a thick piece, begins at the least direct gap of 3.60 eV.", "Some polarisation reaches 1 per μm at 3.91 eV, but from 4.56 to 4.99 eV none does, and only at 5.31 eV do they all. The first polarisation lies at 44° from c and the last at 9° from a, 57° apart. In between, the strongest absorption falls back to 0.32 per μm, at 4.88 eV.", "A weaker band lies below the main absorption, and the onset at 1 per μm may be either's.", "The remaining notes are on the crystal's structure and ground state.", "The magnetic order is undecided, since the lowest states are too close to rank with confidence."]}, "run_times": {"this_property": ["HSE06 single point with band energies (41 atoms, 24 k-points, bands at 5 k-points, spin-polarised): 1.9 min on 32 vCPUs (AMD EPYC).", "r²SCAN+U single point with independent-particle optics (41 atoms, 96 k-points, 286 bands, k·p interpolation between the k-points, spin-polarised): 4.0 min on 16 vCPUs (AMD EPYC).", "r²SCAN+U single point with independent-particle optics (41 atoms, 96 k-points, 1 k-point for the optics, 94 empty bands, spin-polarised): 4.8 min on 16 vCPUs (AMD EPYC).", "Together these used 3.3 vCPU-hours."]}}